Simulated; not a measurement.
{"formula": "K2CuVCl6", "space_group": "C2", "property": "electric field gradients and quadrupole couplings", "method": {"name": "r²SCAN+U+rVV10 (U = 1 eV on V)", "program": "dft", "known_error": "In our tests on 74 crystals, none a known magnet or with a U, 83 quadrupole couplings lay typically 10% from the measured ones, but small ones can be far off, and in four salts with nearly degenerate d orbitals Fe's Mössbauer splittings were mostly 1.6 to 3 times too large."}, "notes": ["The gradients are for atoms at rest. Vzz is the tensor's principal value of largest size. A coupling is the size of eQVzz/h, for the isotope's tabulated quadrupole moment Q (Stone, IAEA, INDC(NDS)-0833, 2021). A site's number counts its element's sites in the structure's order.", "The gradients are those of the magnetic state, whose order, uneven filling of the orbitals or slight distortion can give a site a gradient or an asymmetry that the structure's symmetry forbids. Where it makes a site's atoms differ, the largest is given. An NQR line leaves out the hyperfine field of that order, which would split it.", "The remaining notes are on the crystal's structure and ground state.", "r²SCAN binds monovalent Cu in halides too weakly against divalent Cu and the metal, by 0.3 to 0.5 eV for each Cu atom in our tests against measurement. So it makes the real CuCl, CuBr and CuI unstable, and halides with less Cu too stable.", "In our tests on five chlorides and bromides, the gap in r²SCAN with a U was up to 1.5 eV too narrow.", "r²SCAN+U+rVV10 can choose the wrong magnetic order, or give one to a crystal that really has none."], "caution": "The crystal's structure or ground state is in some doubt; see the notes after the results.", "structure": {"cell": {"a": 11.395, "b": 7.133, "c": 7.314, "beta": 128.49}, "sites": [["K", "4c", 0.2486, 0, 0.7585], ["Cu", "2a", 0, 0.0753, 0], ["V", "2b", 0, 0.4983, 0.5], ["Cl", "4c", 0.0366, 0.7263, 0.3097], ["Cl", "4c", 0.039, 0.2517, 0.3044], ["Cl", "4c", 0.2386, 0.9701, 0.1753]], "relaxed_in": "r²SCAN+U+rVV10 (U = 1 eV on V)", "starting_structure": "a calculated one from the Alexandria database"}, "values": {"sites": {"K": {"Vzz_1e21_V_per_m2": -0.96, "asymmetry": 0.57, "isotope": "39K", "quadrupole_coupling_size_MHz": 1.39, "highest_NQR_line_MHz": 0.734}, "Cu": {"Vzz_1e21_V_per_m2": 1.54, "asymmetry": 0.54, "Vzz_axis": "along b", "isotope": "63Cu", "quadrupole_coupling_size_MHz": 8.21, "highest_NQR_line_MHz": 4.3}, "V": {"Vzz_1e21_V_per_m2": -7.07, "asymmetry": 0.37, "isotope": "51V", "quadrupole_coupling_size_MHz": 8.89, "highest_NQR_line_MHz": 1.88}, "Cl1": {"Vzz_1e21_V_per_m2": 8.43, "asymmetry": 0.11, "isotope": "35Cl", "quadrupole_coupling_size_MHz": 16.6, "highest_NQR_line_MHz": 8.34}, "Cl2": {"Vzz_1e21_V_per_m2": 11.8, "asymmetry": 0.16, "isotope": "35Cl", "quadrupole_coupling_size_MHz": 23.3, "highest_NQR_line_MHz": 11.7}, "Cl3": {"Vzz_1e21_V_per_m2": 12.1, "asymmetry": 0.34, "isotope": "35Cl", "quadrupole_coupling_size_MHz": 24.0, "highest_NQR_line_MHz": 12.2}}}, "ground_state": {"method": "r²SCAN+U+rVV10", "program": "dft", "energy_above_hull_meV_per_atom": 21, "magnetic_order": "ferromagnetic", "kind_of_order_is_decided_in_this_method": false}, "notes_on_the_results": {"notes": ["By Löwdin's projections, Cu's d orbitals hold 9.81 electrons, and dxy + dx²−y² − (dxz + dyz)/2 − dz² is −0.06, with z along the axis of Vzz. These counts move charge from anions to cations, so they compare only between sites with like neighbours, and to about 0.03 electron. A positive imbalance makes Vzz more positive, but uneven p orbitals, which aren't counted, often outweigh it.", "The remaining notes are on the crystal's structure and ground state.", "The magnetic order is undecided, since the lowest states are too close to rank with confidence.", "The gap depends on the order: in r²SCAN+U+rVV10 and on the same k-points, another state, with opposed spins and no net moment, has a gap that is 0.08 eV wider.", "The electrons with a U may settle in several states, and this is the lowest that a search found in this cell."]}, "run_times": {"this_property": ["r²SCAN+U+rVV10 single point with electric field gradients (10 atoms, 192 k-points, spin-polarised): 37 s on 16 vCPUs (Intel Xeon).", "r²SCAN+U+rVV10 single point (10 atoms, 192 k-points, spin-polarised): 32 s on 16 vCPUs (Intel Xeon).", "Together these used 18 vCPU-minutes."]}}